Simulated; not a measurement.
{"formula": "Y2Ni3PtP4", "space_group": "P-4m2", "property": "orbital make-up of the electronic states", "method": {"name": "r²SCAN, with Löwdin's projections of the states", "program": "our DFT code", "known_error": "In our tests on 61 crystals, our DFT code and VASP agreed within 0.05 eV on a centre and 1 point on a share nine times in ten, but another choice of orbitals often changes a share by 10 to 60% of itself, and typically moves a centre by 0.1 eV, or by 0.3 for an early metal's d and 0.7 for a metal's p."}, "notes": ["Our DFT code projects the states on free atoms' orbitals, made orthogonal by Löwdin's method, and our own script averages over energy, so counts and shares are approximate.", "A shell's centre is the mean energy of the middle 80% of its filled states, over all its element's atoms, and its marks are the means around their 10% and 90% points. Its count includes its share of the bonds, so a formally empty shell has one too.", "Energies are from the Fermi level, and states are counted down to −12 eV, or −17 for Y 4d and P 3p. A shell may have gaps between its marks, so its centre is a mean and needn't be a level. Weight in a distant band can pull a mark far out, and the centre too.", "Densities of states are of both spins, and are converged to about 5%, except beside narrow peaks and in dips. Those at the Fermi level are averaged over about 0.1 eV, so beside a steep edge they take in its tail.", "The rest of the states lies in shells that aren't named, such as most elements' outer s, or in no orbital, as between the atoms. Most metals' empty p shells aren't projected on, so their neighbours' counts and shares take in part of that weight.", "The d shell of Y is wide enough to take in part of the neighbours' states, so its weight in the filled states and at the Fermi level can be too high.", "These states are calculated without spin–orbit coupling, which would split Pt 5d."], "structure": {"cell": {"a": 4.045, "c": 9.093}, "sites": [["Y", "2g", 0, 0.5, 0.26], ["Ni", "1a", 0, 0, 0], ["Ni", "2g", 0, 0.5, 0.6121], ["Pt", "1b", 0.5, 0.5, 0], ["P", "1c", 0.5, 0.5, 0.5], ["P", "1d", 0, 0, 0.5], ["P", "2g", 0, 0.5, 0.8585]], "relaxed_in": "r²SCAN", "starting_structure": "a calculated one from the Alexandria database"}, "values": {"filled_shells": {"Y 4d": {"electrons_per_atom": 2.3, "centre_eV": -3.76, "lower_mark_eV": null, "upper_mark_eV": -0.7}, "Ni 3d": {"electrons_per_atom": 8.8, "centre_eV": -2.76, "lower_mark_eV": -4.9, "upper_mark_eV": -1.1}, "Pt 5d": {"electrons_per_atom": 8.7, "centre_eV": -4.54, "lower_mark_eV": -6.6, "upper_mark_eV": -1.7}, "P 3p": {"electrons_per_atom": 3.7, "centre_eV": -5.07, "lower_mark_eV": -7.4, "upper_mark_eV": -1.5}}, "states_at_the_fermi_level_per_eV_per_atom": 0.35, "mean_states_per_eV_per_atom_in_ranges_from_the_fermi_level": {"−1.5 to 0 eV": 0.49, "−0.3 to 0 eV": 0.37, "0 to 0.3 eV": 0.41, "0 to 1.5 eV": 0.33}, "shares_at_the_fermi_level_percent": {"Ni 3d": 37, "P 3p": 27, "Y 4d": 18, "Pt 5d": 10, "the rest": 9}, "states_at_the_fermi_level_per_eV_per_atom_of_its_element": {"Y 4d": 0.31, "Ni 3d": 0.43, "Pt 5d": 0.34, "P 3p": 0.23}}, "ground_state": {"method": "r²SCAN", "program": "our DFT code", "energy_above_hull_meV_per_atom": 93, "magnetic_order": "none"}, "notes_on_the_results": {"notes": ["Part of Y 4d lies far down, among the s bands, which pull its lower mark down to −10.4 eV, so that isn't given as a value.", "Within 1.5 eV of the Fermi level the density of states, per eV and atom and averaged over about 0.1 eV, is highest (0.68) at −0.60 eV. Within 1.5 eV of the Fermi level it is lowest (0.20) at +1.00 eV."]}, "run_times": {"this_property": ["Our DFT code, r²SCAN single point with density of states (10 atoms, 324 k-points, 2,048-point k-mesh for the density of states): 32 s on 16 vCPUs (AMD EPYC)."]}}